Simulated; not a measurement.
{"formula": "LuNbO4", "space_group": "C2/c", "property": "point defect", "of": {"defect": "interstitial Nb"}, "method": {"name": "DD-RSH-CAM supercell at one k-point, with the atoms held where r²SCAN left them after a search in PBEsol, and corrected for its size", "program": "VASP 6.6.1, with our DFT code for the band gap and the permittivities, and pydefect 0.10.1 for the correction", "known_error": "This sort of defect wasn't checked systematically, but donors' levels deeper than 0.1 eV were 0.4 eV from measured ones on average, and anion vacancies' 0.2 eV."}, "notes": ["Charges from +5 to −1 were calculated, in a supercell of 60 atoms whose images lie 9.7 Å apart. There, at one mean-value k-point, away from Γ, VASP relaxed 18 defect structures with PBEsol, and then, with r²SCAN, the best at each charge that the defect held. A relaxation stops, often at its first step in the second functional, once it is predicted to gain under 4 meV more in the first or 8 meV in the second, and that gain is counted. One that runs out of steps may have up to 50 meV left. The size correction (after Kumagai and Oba) uses a static permittivity of 14 to 30 by axis.", "Each charge's spin was chosen in PBEsol, at a k-point that splits degenerate levels, so a higher one may be the true one. Only its likeliest places were calculated, so a lower one may have been missed. Only the nearest neighbours are listed, so longer bonds may be left out.", "The remaining notes are on the crystal's structure and ground state.", "In a wide-gap oxide of Ti, V, Nb, Ta, Mo or W, the gap in r²SCAN is typically 0 to 15% below the measured edge of absorption, by our tests."], "caution": "Some of these results are doubtful; see the notes after them.", "structure": {"cell": {"a": 7.014, "b": 10.833, "c": 5.054, "beta": 132.17}, "sites": [["Lu", "4e", 0, 0.1282, 0.25], ["Nb", "4e", 0, 0.6097, 0.25], ["O", "8f", 0.1651, 0.2881, 0.6631], ["O", "8f", 0.2499, 0.0324, 0.793]], "relaxed_in": "r²SCAN", "starting_structure": "a calculated one from the Materials Project"}, "values": {"host_band_gap_eV": 6.3, "stable_charges": null, "transition_levels": [{"charges": "+5/+2", "above_valence_band_eV": null, "below_conduction_band_eV": null}, {"charges": "+2/+1", "above_valence_band_eV": 3.65, "below_conduction_band_eV": 2.64}, {"charges": "+1/0", "above_valence_band_eV": 4.58, "below_conduction_band_eV": 1.72}, {"charges": "0/-1", "above_valence_band_eV": 4.97, "below_conduction_band_eV": 1.32}]}, "ground_state": {"method": "r²SCAN", "program": "our DFT code", "energy_above_hull_meV_per_atom": 0, "magnetic_order": "none"}, "notes_on_the_results": {"notes": ["VASP then ran DD-RSH-CAM on seven of the defect's structures and on the perfect cell, with the atoms held. Those are the states that were stable in r²SCAN or might become so, and the hybrid hasn't tested any other charge. The valence-band top is the perfect cell's highest level, moved by r²SCAN's step from its k-point to the true top, and the gap of 6.3 eV is DD-RSH-CAM's by our DFT code. DD-RSH-CAM's share of exact exchange falls from 100% at short range to 22% at long range, which is the inverse of the crystal's electronic permittivity, and is half way between at 0.3 Å. Where a band edge is made of d levels whose shell isn't full, DD-RSH-CAM's gap can be far too wide: by 1 to 3 eV in the monoxides from MnO to NiO (Liu et al., 2020, J. Phys.: Condens. Matter 32, 015502). In our tests it is 0.7 eV too wide in TiO₂, whose shell is empty, and in LiCoO₂, whose cobalt has no moment, it is 6.5 eV where HSE06 gives 4.2.", "The study in r²SCAN has these doubts. The closed shell at a charge of +3 came out unstable beside a stable open one, from whose structure it wasn't started. So a lower form or spin of it may have been missed, and its energy and levels aren't settled. That charge may be the lowest in mid-gap, so the energy there isn't settled. The hybrid ran only on its structures, so a level beside a charge of +3 isn't settled here either.", "As the Fermi level rises through the gap, the defect's charge seems to go from +5 to +2, then +1, then 0, then −1. (+5/+2) isn't settled, and came out 3.59 eV above the valence-band top and 2.70 eV below the conduction-band bottom. It takes more than one electron at once, but there the charge +4 lies 0.02 eV higher and +3 lies 0.08 eV higher, so near that a negative U isn't shown. (+2/+1) lies 3.65 eV above the valence-band top and 2.64 eV below the conduction-band bottom. (+1/0) lies 4.58 eV above the valence-band top and 1.72 eV below the conduction-band bottom. (0/−1) lies 4.97 eV above the valence-band top and 1.32 eV below the conduction-band bottom.", "Counting from the valence-band top, the study from r²SCAN's energies, in HSE06's gap of 5.2 eV, has (+5/+4) at 2.97 eV; (+4/+2) at 2.99 eV; (+2/+1) at 3.00 eV; (+1/0) at 3.86 eV; (0/−1) at 4.24 eV. That puts (+5/+4) 2.25 eV, (+4/+2) 2.24 eV, (+2/+1) 2.23 eV, (+1/0) 1.37 eV and (0/−1) 0.99 eV below HSE06's conduction-band bottom. Not all of that study's levels are settled.", "At a charge of +2, with one unpaired electron and 81% of the atoms' spin on two Nb, it has 6 O at 2.04 to 2.26 Å. At a charge of +1, it has 6 O at 2.06 to 2.26 Å. At a charge of +5, it has 6 O at 1.86 to 2.12 Å, and one Nb atom has moved 1.3 Å away from it. At a charge of 0, with one unpaired electron and 82% of the atoms' spin on two Nb, it has 6 O at 2.12 to 2.23 Å and 1 Nb at 2.58 Å. At a charge of −1, it has 6 O at 2.11 to 2.27 Å and 1 Nb at 2.54 Å.", "At a charge of +5, DD-RSH-CAM leaves a force of 1.1 eV/Å, net of any in the perfect cell, on an atom, so that state might gain up to some tenths of an eV by relaxing.", "Where Nb has a partly filled d or f shell, its levels are less sure, since its structures and spins are r²SCAN's, and a hybrid too can misplace such a shell. At a charge of +5 the correction for the cell's size is 2.9 eV. It takes the charge as a point, and hasn't been tested here at so high a charge, so what rests on that state is less sure than usual."]}, "run_times": {"this_property": ["Our DFT code, r²SCAN DFPT permittivity and Born charges with their ground state (12 atoms, 75 k-points, further k-points of its own for the field's response): 8 s on 4 vCPUs (AMD EPYC 9R45).", "Our DFT code, RPA@r²SCAN dielectric matrix at one q-point with its ground state (12 atoms, 6 k-points, 1,277 empty bands, 150 eV screening cutoff): 20 s on 16 vCPUs (AMD EPYC).", "Our DFT code, DD-RSH-CAM single point (12 atoms, 45 k-points): 38 s on 16 vCPUs (AMD EPYC).", "Our DFT code, DD-RSH-CAM's screened stand-in single point with band energies (12 atoms, 45 k-points, bands at 6 k-points): 57 s on 16 vCPUs (AMD EPYC).", "Our DFT code, r²SCAN single point (12 atoms, 75 k-points): 7 s on 4 vCPUs (AMD EPYC).", "Our DFT code, HSE06 single point with band energies (12 atoms, 45 k-points, bands at 6 k-points): 54 s on 16 vCPUs (AMD EPYC).", "Our DFT code, r²SCAN single point with band energies (12 atoms, 128 k-points, bands at 4 k-points): 8 s on 4 vCPUs (AMD EPYC).", "Our DFT code, r²SCAN DFPT Γ-point phonons, permittivity and Born charges with their ground state (12 atoms, 75 k-points, further k-points of its own for the field's response): 22 s on 16 vCPUs (AMD EPYC).", "pydefect, finite-size charge corrections, 28 runs: 1 to 4 s each on 4 vCPUs, summing to 60 s.", "Its runs, timed or not, include those on the perfect crystal, and the semilocal search for the defect's structures."]}}